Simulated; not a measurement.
{"formula": "NiPd2Zn3", "space_group": "P4/mmm", "property": "Bader charges", "method": {"name": "r²SCAN, with Bader's analysis of the density", "program": "our DFT code", "known_error": "In our tests on over 100 crystals, our DFT code's and VASP's mean charges of an element differed by 0.01 e in the median, and by about 0.3 e at most, in perchlorates, where our DFT code's match a calculation with all the electrons."}, "notes": ["Sites are numbered by element in the order of the structure's list, and are given only where an element's atoms differ by 0.05 e or more.", "A Bader charge is not an oxidation state: in a salt it's usually smaller, and in an alloy it also counts how the atoms share the space.", "Our own script averages the atoms' charges, and gives any maximum of the density on a bond between two like atoms of a non-metal or metalloid to those atoms.", "Electrons between the atoms, as in an electride, count as an atom's unless the density has a maximum there."], "structure": {"cell": {"a": 2.847, "c": 9.735}, "sites": [["Ni", "1a", 0, 0, 0], ["Pd", "2g", 0, 0, 0.325], ["Zn", "1d", 0.5, 0.5, 0.5], ["Zn", "2h", 0.5, 0.5, 0.1504]], "relaxed_in": "r²SCAN", "starting_structure": "a calculated one from the Alexandria database"}, "values": {"mean_charges_e": {"Ni": -0.25, "Pd": -0.46, "Zn": 0.39}, "charges_of_unlike_sites_e": {"Zn1": 0.47, "Zn2": 0.35}, "mean_basin_volumes_Å3": {"Ni": 12.5, "Pd": 16.4, "Zn": 11.2}}, "ground_state": {"method": "r²SCAN", "program": "our DFT code", "energy_above_hull_meV_per_atom": 16, "magnetic_order": "none"}, "run_times": {"this_property": ["Our DFT code, r²SCAN single point with Bader charges (6 atoms, 1,152 k-points): 22 s on 4 vCPUs (AMD EPYC)."]}}